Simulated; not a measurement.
{"formula": "SrMg2Bi2", "space_group": "P-3m1", "property": "point defect", "of": {"defect": "interstitial Mg"}, "method": {"name": "DD-RSH-CAM supercell at one k-point, with the atoms held where r²SCAN+rVV10 left them after a search in PBEsol, and corrected for its size", "program": "VASP 6.6.1, with our DFT code for the band gap and the permittivities, and pydefect 0.10.1 for the correction"}, "notes": ["Charges from +2 to 0 were calculated, in a supercell of 50 atoms whose images lie 11.5 Å apart. There, at one mean-value k-point, away from Γ, VASP relaxed six defect structures with PBEsol, and then, with r²SCAN+rVV10, the best at each charge that the defect held. A relaxation stops, often at its first step in the second functional, once it is predicted to gain under 4 meV more in the first or 8 meV in the second, and that gain is counted. One that runs out of steps may have up to 50 meV left. The size correction (after Kumagai and Oba) uses a static permittivity of 15.0 to 16.3 by axis.", "Only its likeliest places were calculated, so a lower one may have been missed. Only the nearest neighbours are listed, so longer bonds may be left out.", "The remaining notes are on the crystal's structure and ground state.", "The ground state's two gaps alone don't show whether spin–orbit coupling has inverted the bands.", "Without spin–orbit coupling, the gap in r²SCAN+rVV10 of a compound of Pb, Bi or Po can be far wider than the real one, as it is in PbTe and Bi₂Te₃.", "With spin–orbit coupling a gap in r²SCAN+rVV10 is usually too narrow, unless the bands are inverted, so it needn't be nearer the real one than the gap without."], "caution": "Some of these results are doubtful; see the notes after them.", "values": {"host_band_gap_eV": 1.27, "stable_charges": [2, 1, 0], "further_charges_may_be_stable": true, "transition_levels": [{"charges": "+2/+1", "above_valence_band_eV": null, "below_conduction_band_eV": null}, {"charges": "+1/0", "above_valence_band_eV": null, "below_conduction_band_eV": null}]}, "structure": {"cell": {"a": 4.798, "c": 7.936}, "sites": [["Sr", "1a", 0, 0, 0], ["Mg", "2d", "1/3", "2/3", 0.3742], ["Bi", "2d", "1/3", "2/3", 0.7467]], "relaxed_in": "r²SCAN+rVV10", "starting_structure": "a calculated one from the Materials Project"}, "ground_state": {"method": "r²SCAN+rVV10", "program": "our DFT code", "energy_above_hull_meV_per_atom": 0, "magnetic_order": "none"}, "notes_on_the_results": {"notes": ["VASP then ran DD-RSH-CAM on three of the defect's structures and on the perfect cell, with the atoms held. Those are the states that were stable in r²SCAN or might become so, and the hybrid hasn't tested any other charge. The valence-band top is the perfect cell's highest level, moved by r²SCAN's step from its k-point to the true top, and the gap of 1.3 eV is DD-RSH-CAM's by our DFT code. These values leave out spin–orbit coupling, which narrows the ground state's gap by 0.57 eV. DD-RSH-CAM's share of exact exchange falls from 100% at short range to 10% at long range, which is the inverse of the crystal's electronic permittivity, and is half way between at 0.4 Å.", "A carrier that is widely spread in r²SCAN isn't shown to be localised in the hybrid. In so small a cell its exchange with itself and the size correction then make its level too deep, so that isn't settled.", "As the Fermi level rises through the gap, the defect's charge goes from +2 to +1, then 0. (+2/+1) isn't settled, and came out 0.55 eV above the valence-band top and 0.72 eV below the conduction-band bottom. (+1/0) isn't settled, and came out 0.81 eV above the valence-band top and 0.46 eV below the conduction-band bottom. No negative state was found to be stable in the gap.", "Counting from the valence-band top, the study from r²SCAN+rVV10's energies, in HSE06's gap of 1.1 eV, has (+2/+1) at 0.45 eV; (+1/0) at 0.74 eV. That puts (+2/+1) 0.68 eV and (+1/0) 0.39 eV below HSE06's conduction-band bottom.", "At a charge of +2, it has 6 Mg at 3.14 Å, 6 Bi at 3.27 to 3.34 Å and 2 Sr at 4.01 to 4.03 Å. At a charge of +1, with one unpaired electron and 34% of the atoms' spin on one Mg, it has 6 Mg at 3.11 Å, 6 Bi at 3.32 to 3.36 Å and 2 Sr at 3.98 Å. At a charge of 0, it has 6 Mg at 3.07 to 3.10 Å, 6 Bi at 3.37 Å and 2 Sr at 3.93 Å.", "At a charge of 0 a carrier has a wide orbital, which in so small a cell gains up to 0.16 eV too much by exchange with itself, so it may be bound that much less.", "No run was made at a negative charge, since the search stops where PBEsol shows no level of the defect's own for more electrons, so such a state isn't ruled out."], "on_the_method": {"known_error": "This sort of defect wasn't checked systematically, but donors' levels deeper than 0.1 eV were 0.4 eV from measured ones on average, and anion vacancies' 0.2 eV."}}, "run_times": {"this_property": ["Our DFT code, r²SCAN DFPT permittivity and Born charges with their ground state (5 atoms, 196 k-points, 847-point k-mesh for the density and further k-points of its own for the field's response): 39 s on 16 vCPUs (AMD EPYC).", "Our DFT code, RPA@r²SCAN dielectric matrix at one q-point with its ground state (5 atoms, 4 k-points, 660 empty bands, 150 eV screening cutoff): 9 s on 16 vCPUs (AMD EPYC).", "Our DFT code, DD-RSH-CAM single point (5 atoms, 144 k-points): 29 s on 16 vCPUs (AMD EPYC).", "Our DFT code, DD-RSH-CAM's screened stand-in single point with band energies (5 atoms, 144 k-points, bands at 1 k-point): 43 s on 16 vCPUs (AMD EPYC).", "Our DFT code, r²SCAN single point, 2 runs (5 atoms): 4 s (75 k-points) and 8 s (288 k-points) on 4 vCPUs (AMD EPYC).", "Our DFT code, r²SCAN single point with band energies, 2 runs (5 atoms, 75 k-points): 6 s (bands at 19 k-points) and 8 s (bands at 68 k-points) on 4 vCPUs (AMD EPYC).", "Our DFT code, HSE06 single point with band energies (5 atoms, 144 k-points, bands at 1 k-point): 36 s on 16 vCPUs (AMD EPYC).", "Our DFT code, r²SCAN single point with band energies (5 atoms, 144 k-points, bands at 4 k-points): 7 s on 4 vCPUs (AMD EPYC).", "Our DFT code, r²SCAN DFPT Γ-point phonons, permittivity and Born charges with their ground state (5 atoms, 196 k-points, 847-point k-mesh for the density and further k-points of its own for the field's response): 48 s on 16 vCPUs (AMD EPYC).", "pydefect, finite-size charge corrections, 8 runs: 2 s each on 4 vCPUs (AMD EPYC), summing to 16 s.", "Its runs, timed or not, include those on the perfect crystal, and the semilocal search for the defect's structures."]}}